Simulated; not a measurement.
{"property": "formation energy and charge levels of a defect in a 2D semiconductor or insulator", "host": "monolayer WTe₂ (2H)", "formula": "WTe2", "defect": "an adatom of Al", "symbol": "Al_ad", "series": ["Adatoms on monolayer WTe₂, with what is put in changing", "Monolayers with Al as an adatom, with the host changing"], "method": "Plane-wave PAW DFT in our DFT code, on a free-standing monolayer that repeats only in its plane, with no symmetry and no vibrations. r²SCAN+rVV10 made 92 rough relaxations in a cell of 36 sites at one k-point, from different sites, remade bonds, random moves and net spins, and from the lowest neutral shapes among 120 relaxations in the learned potential PET-MAD and in another. r²SCAN+rVV10 relaxed the lowest few at each charge in the main cell of 108 sites at Γ, and HSE06, which has no dispersion here, relaxed the lowest few of those, and each charge's shape at the next. r²SCAN+rVV10 also tried HSE06's lowest. rev-vdW-DF2 relaxed only r²SCAN+rVV10's lowest, or failing that HSE06's. Each of these three functionals has its own lattice, which is held. Forces were brought under 0.025 eV/Å. The charges from −2 to +2 were tried. The screened hybrid is a single point on HSE06's structure. It is r²SCAN with a share of exact exchange that follows the sheet's calculated screening, from 5% at short range to 100% at long range. Spin–orbit coupling is only in the values that name it, which are single points with any moment along the normal. Each listed charge's lowest state in the main cell was tested by our DFT code's search for lower electronic states. A charged cell is corrected to a lone defect by our own form of the dielectric-slab correction (after Komsa and others, Phys. Rev. X 4, 031044), with r²SCAN+rVV10's static polarisabilities and the far atoms' potentials.", "lab_check_and_known_error": "This kind missed its lab check for levels, sites and ionisation energies, and passed it for the type of doping. The levels were measured by tunnelling in Mo and W dichalcogenides on substrates, while these sheets are free, and are themselves uncertain by 0.1 to 0.35 eV. With spin–orbit shifts added, HSE06's one-electron levels missed 21 measured depths by 0.30 eV on average (14% of the gap, against a mark of 10%), mostly by being shallower, and ordered 87% of clearly different pairs rightly. Its charge transition levels missed 12 by 0.29 eV (15%), the screened hybrid's by 0.27 (14%), and both ordered only 55% rightly. HSE06 had the measured type of doping in 24 of 26 cases, and the site, shape or spin in 10 of 14, some of them measured on thicker crystals, and two hosts' ionisation energies missed by 3% on average. Before doubtful measurements were set aside those were 25 of 29, 10 of 15 and, for three hosts, 6%. No formation energy was checked against a measurement. In r²SCAN+rVV10, and mostly in Mo and W dichalcogenides, a cell about twice as large moved formation energies and levels by 0.02 eV on average (under 1% of the mean energy or gap), though a shallow carrier's can move by 0.2. In that functional VASP repeated 49 formation energies to 0.02 eV on average (0.7% of their mean size), and 99 levels to under 0.01 eV (0.3% of the gap). In 59 cases from across this kind, a search with three times the starts found an HSE06 state that was over 0.1 eV lower (4% of a typical gap) at 10 of 195 charges, by up to 0.85 eV, though at none in a Mo or W dichalcogenide.", "definitions": "A defect counts as named while its guests stay near their sites and no other atom leaves its own by most of a bond. Other defects of the same atoms, such as swaps, weren't searched in full. Charge transition levels are thermodynamic, between the lowest shapes and spins found at each charge, and include the weakly screened energy of charging a sheet in vacuum. Of the band gaps, only the screened hybrid's and G₀W₀'s have that energy too, so a level just beyond another method's edge (a negative depth) can be inside a free sheet's gap. The screened hybrid's depths can be a few tenths of an eV too large, as its gap is mostly wider than G₀W₀'s and lacks spin–orbit coupling. A substrate or a dielectric would narrow the gap, and make donors and acceptors shallower. A carrier spreads over the cell if its mean weight on the outer half of the atoms is over 60% of that on all. A charge that is only such a carrier isn't counted, and a method that doesn't hold a charge has no value for its levels. A defect that is positive at mid-gap acts as a donor, and one that is negative as an acceptor, while a neutral one may still be a deep trap. There two charges are given where a level lies within 0.1 eV, and a neutral defect's spread carrier counts as given up. The screening length is 2π times the in-plane polarisability. One-electron levels are Kohn–Sham eigenvalues above that method's valence band, aligned by the far atoms with no charge correction. They're among the ten bands on either side of the last filled one, less those that spread over the cell. Without spin or spin–orbit coupling each holds two electrons. HSE06's solid reservoirs have r²SCAN+rVV10's cells, which are scaled to its own minimum unless they hold layers, chains or molecules. In a limit that is rich in one of the host's elements, the monolayer sets the other's, and no further compound is considered. A method in which the monolayer is unstable against its elements has no such limits. Heights count from the bent sheet, and nearest atoms are in Å from the defect's middle, with z along the normal. Moments are Hirshfeld's. A small v is a vacancy.", "notes": ["This semiconducting 2H form of WTe₂ is metastable. In r²SCAN+rVV10 the 1T′ monolayer is 0.12 eV lower for each formula unit.", "Al_ad(-1) has another spin within 0.05 eV in HSE06, so its spin is undecided.", "At the charge +2, r²SCAN+rVV10 didn't hold a further hole at the defect.", "In r²SCAN+rVV10 the level to the charge -2 lies well inside the conduction band, and isn't listed."], "host_values": {"lattice_constants_Å": {"HSE06": [3.52], "r²SCAN+rVV10": [3.538], "rev-vdW-DF2": [3.541]}, "bonds_in_HSE06_Å": {"W–Te": [2.71]}, "band_gap_eV": {"HSE06": 1.53, "screened hybrid": 1.9, "r²SCAN+rVV10": 1.18, "rev-vdW-DF2": 1.1, "r²SCAN+rVV10 with spin–orbit coupling": 0.86, "G₀W₀ from r²SCAN, on HSE06's structure": 1.71}, "valence_band_from_the_vacuum_eV": {"HSE06": -5.0, "screened hybrid": -5.2, "r²SCAN+rVV10": -4.88, "rev-vdW-DF2": -4.9, "r²SCAN+rVV10 with spin–orbit coupling": -4.59}, "static_screening_length_in_r²SCAN+rVV10_Å": 61.4, "carriers_trapped_by_the_perfect_sheet": {"about": "In the same cells and methods, the sheet with no defect was searched for a pair of holes or of electrons that traps itself, from joined atoms and broken bonds, and in HSE06 for a single carrier, from a few distortions. A positive depth means that they are lower trapped than in the band, and a negative one that the state is metastable. No barrier to trapping was calculated, and none of this was checked against a measurement.", "states": [{"carriers": "an electron", "structure_in_HSE06": "No bond is made or broken. The largest moment is 0.49 μB, on W.", "transition": "(0/-1)", "below_the_conduction_band_eV": {"HSE06": -0.28, "screened hybrid": -0.08}}]}, "formation_energy_eV_per_formula_unit": {"HSE06": -0.39, "r²SCAN+rVV10": 0.01, "rev-vdW-DF2": 0.06}}, "formation_energy_when_neutral_eV": {"caution": "Some of these results are doubtful; see the notes after them.", "from fcc Al": {"HSE06": 2.43, "r²SCAN+rVV10": 2.53, "rev-vdW-DF2": 2.15}, "notes_on_the_results": {"caution": ["The defect overlaps its images, so this value depends on the cell's size. In r²SCAN+rVV10 it moves by +0.21 eV from Γ to the zone's boundary. In r²SCAN+rVV10 and rev-vdW-DF2 a carrier spreads over the cell, unlike in HSE06."]}}, "energy_released_as_the_free_neutral_atom_joins_the_sheet_eV": {"HSE06": 1.0, "r²SCAN+rVV10": 1.21, "rev-vdW-DF2": 1.2}, "charge_with_the_Fermi_level_at_mid_gap": {"HSE06": "+1", "screened hybrid": "+1", "r²SCAN+rVV10": "+1", "rev-vdW-DF2": "+1"}, "charges_stable_within_the_gap": {"HSE06": [1, 0], "screened hybrid": [1, 0, -1]}, "charge_transition_levels": [{"transition": "(+1/0)", "caution": "Some of these results are doubtful; see the notes after them.", "from_the_vacuum_eV": {"HSE06": -3.98, "screened hybrid": -3.98, "r²SCAN+rVV10": -4.05, "rev-vdW-DF2": -4.12, "r²SCAN+rVV10 with spin–orbit coupling": -4.06}, "above_the_valence_band_eV": {"HSE06": 1.02, "screened hybrid": 1.22, "r²SCAN+rVV10": 0.83, "rev-vdW-DF2": 0.78, "r²SCAN+rVV10 with spin–orbit coupling": 0.53}, "below_the_conduction_band_eV": {"HSE06": 0.51, "screened hybrid": 0.68, "r²SCAN+rVV10": 0.35, "rev-vdW-DF2": 0.32, "r²SCAN+rVV10 with spin–orbit coupling": 0.33}, "notes_on_the_results": {"caution": ["The defect overlaps its images, so this value depends on the cell's size. In r²SCAN+rVV10 it moves by +0.21 eV from Γ to the zone's boundary. In r²SCAN+rVV10, rev-vdW-DF2 and r²SCAN+rVV10 with spin–orbit coupling a carrier spreads over the cell, unlike in HSE06."]}}, {"transition": "(0/-1)", "caution": "Some of these results are doubtful; see the notes after them.", "from_the_vacuum_eV": {"HSE06": -3.41, "screened hybrid": -3.47, "r²SCAN+rVV10": -3.53, "rev-vdW-DF2": -3.65, "r²SCAN+rVV10 with spin–orbit coupling": -3.54}, "above_the_valence_band_eV": {"HSE06": 1.59, "screened hybrid": 1.73, "r²SCAN+rVV10": 1.35, "rev-vdW-DF2": 1.24, "r²SCAN+rVV10 with spin–orbit coupling": 1.05}, "below_the_conduction_band_eV": {"HSE06": -0.06, "screened hybrid": 0.17, "r²SCAN+rVV10": -0.17, "rev-vdW-DF2": -0.15, "r²SCAN+rVV10 with spin–orbit coupling": -0.19}, "notes_on_the_results": {"caution": ["The defect overlaps its images, so this value depends on the cell's size. In r²SCAN+rVV10 it moves by -0.21 eV from Γ to the zone's boundary. In r²SCAN+rVV10, rev-vdW-DF2 and r²SCAN+rVV10 with spin–orbit coupling a carrier spreads over the cell, unlike in HSE06."]}}], "agreement_of_the_methods": "HSE06, r²SCAN+rVV10 and rev-vdW-DF2 agree on the sign of the formation energy from the elements, and span 0.38 eV, or 15% of the largest. HSE06, screened hybrid, r²SCAN+rVV10 and rev-vdW-DF2 agree on its charge at mid-gap. From the vacuum, the 4 functionals' (+1/0) levels span 0.14 eV, or 9% of HSE06's gap. From the vacuum, the 4 functionals' (0/-1) levels span 0.24 eV, or 16% of HSE06's gap.", "states": [{"charge": 1, "method": "HSE06", "net_spin_μB": 0, "structure": "One Al lies 2.07 Å beyond the sheet's outer plane of atoms, in line with a site of W along the normal, with 3 Te at 2.95 Å.", "Bader_charges_e": ["Al +0.74"], "one_electron_levels_in_the_gap_eV": {"HSE06": [], "r²SCAN+rVV10 with spin–orbit coupling": []}, "charge_correction_eV": 0.73, "nearest_atoms": ["Al 0.00 0.00 3.90", "Te -1.81 -1.05 1.82", "Te 1.82 -1.05 1.82", "Te 0.00 2.09 1.82", "W 0.00 0.00 0.08"]}, {"charge": 0, "method": "HSE06", "net_spin_μB": 1, "structure": "One Al lies 1.99 Å beyond the sheet's outer plane of atoms, in line with a site of W along the normal, with 3 Te at 2.90 (×2) and 2.96 Å.", "largest_moments_μB": ["W 0.66", "W 0.12", "W 0.12", "W 0.10"], "Bader_charges_e": ["Al +0.71"], "one_electron_levels_in_the_gap_eV": {"HSE06": ["0.73: up, filled, 72% on W, 26% on Te", "0.12: down, filled, 70% on W, 30% on Te"], "r²SCAN+rVV10 with spin–orbit coupling": []}, "nearest_atoms": ["Al 0.00 0.00 3.82", "Te 1.76 -0.96 1.72", "Te -1.76 -0.96 1.72", "Te 0.00 2.30 1.95", "W 0.00 0.36 0.07"], "next_states_found": [{"higher_by_eV": {"HSE06": 0.09}, "net_spin_μB": 1, "structure": "One Al lies 1.99 Å beyond the sheet's outer plane of atoms, in line with a site of W along the normal, with 3 Te at 2.92 Å."}]}, {"charge": -1, "method": "HSE06", "net_spin_μB": 0, "structure": "One Al lies 2.08 Å beyond the sheet's outer plane of atoms, in line with a site of W along the normal, with 3 Te at 2.91 (×2) and 2.98 Å. Of the host's atoms, these have drawn together: W–W from 3.52 to 2.94 Å and W–W from 3.52 to 2.97 Å.", "Bader_charges_e": ["Al +0.64"], "one_electron_levels_in_the_gap_eV": {"HSE06": ["0.19: filled, 66% on W, 33% on Te", "0.81: filled, 62% on W, 33% on Te, 5% on Al"], "r²SCAN+rVV10 with spin–orbit coupling": ["0.44 (×2): filled"]}, "charge_correction_eV": 0.66, "nearest_atoms": ["Al 0.00 0.00 3.90", "Te 1.69 -0.77 1.67", "Te -1.71 -0.77 1.67", "Te 0.00 2.40 2.13", "W -0.01 0.70 0.04"], "next_states_found": [{"higher_by_eV": {"HSE06": 0.01}, "net_spin_μB": 0, "structure": "One Al lies 1.90 Å beyond the sheet's outer plane of atoms, in line with a site of W along the normal, with 3 Te at 2.86 (×2) and 2.93 Å. Of the host's atoms, these have drawn together: W–W from 3.52 to 2.84 Å, W–W from 3.52 to 3.08 Å and W–W from 3.52 to 3.09 Å."}, {"higher_by_eV": {"HSE06": 0.01}, "net_spin_μB": 2, "structure": "One Al lies 1.91 Å beyond the sheet's outer plane of atoms, in line with a site of W along the normal, with 3 Te at 2.84, 2.88 and 2.95 Å."}]}], "lowest_neutral_shapes_of_the_search": [{"method": "r²SCAN+rVV10, roughly, in the small cell", "above_the_lowest_eV": 0.0, "net_spin_μB": 1, "structure": "One Al lies 1.85 Å beyond the sheet's outer plane of atoms, in line with a site of W along the normal, with 3 Te at 2.91 Å. Of the host's atoms, these have drawn together: W–W from 3.54 to 2.90 Å, W–W from 3.54 to 2.91 Å (×2), W–W from 3.54 to 2.95 Å (×2) and W–W from 3.54 to 2.96 Å (×4)."}, {"method": "r²SCAN+rVV10, roughly, in the small cell", "above_the_lowest_eV": 0.02, "net_spin_μB": 1, "structure": "One Al lies 1.92 Å beyond the sheet's outer plane of atoms, in line with a site of W along the normal, with 3 Te at 2.87, 2.89 and 2.93 Å."}, {"method": "r²SCAN+rVV10, roughly, in the small cell", "above_the_lowest_eV": 0.1, "net_spin_μB": 1, "structure": "One Al lies 2.05 Å beyond the sheet's outer plane of atoms, in line with a site of W along the normal, with 3 Te at 2.81, 2.98 and 3.02 Å."}], "run_times": ["r²SCAN+rVV10 single point in our DFT code (36 atoms): 15 s on 4 vCPUs (AMD EPYC).", "r²SCAN+rVV10 rough relaxations of the search, up to eight in turn, in our DFT code, 17 runs (37 atoms): 62 to 6,948 s each on 4 vCPUs (AMD EPYC 9755).", "relaxations with a learned potential, and not DFT (37 atoms): 3 s on one shared H100.", "relaxations with the learned potential PET-MAD, and not DFT (37 atoms): 109 s on 16 vCPUs (AMD EPYC).", "r²SCAN+rVV10 single point in our DFT code, 5 runs (108 to 109 atoms): 45 to 267 s each on 16 vCPUs (AMD EPYC, Intel Xeon 6975P-C).", "r²SCAN+rVV10 relaxation in our DFT code, 16 runs (109 atoms): 113 to 6,484 s each on 16 vCPUs (AMD EPYC 9755, Intel Xeon 6975P-C, Intel Xeon Platinum 8259CL).", "HSE06 single point in our DFT code (108 atoms): 13 s on one H100.", "HSE06 relaxation in our DFT code, 12 runs (109 atoms): 13 to 72 s each on one H100.", "HSE06 search for a lower electronic state in our DFT code, 5 runs (109 atoms): 53 to 197 s each on one H100.", "r²SCAN+rVV10 search for a lower electronic state in our DFT code, 4 runs (109 atoms): 611 to 820 s each on 16 vCPUs (Intel Xeon 6975P-C).", "screened hybrid single point in our DFT code (108 atoms): 33 s on one H200.", "screened hybrid single point with a search for a lower electronic state in our DFT code, 3 runs (109 atoms): 50 to 146 s each on one H100.", "rev-vdW-DF2 single point in our DFT code (108 atoms): 26 s on 16 vCPUs (AMD EPYC).", "rev-vdW-DF2 relaxation with a search for a lower electronic state in our DFT code, 3 runs (109 atoms): 108 to 330 s each on 16 vCPUs (Intel Xeon 6975P-C).", "r²SCAN+rVV10 spin–orbit single point in our DFT code (108 atoms): 17 s on one H200.", "r²SCAN+rVV10 spin–orbit single point with a search for a lower electronic state in our DFT code, 3 runs (109 atoms): 25 to 78 s each on one H100."]}